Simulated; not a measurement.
{"formula": "MnHf4(PO4)6", "space_group": "R-3", "property": "phonon spectrum", "method": {"name": "harmonic phonons by finite displacements in r²SCAN+U", "program": "The DFT code for the forces and phonopy 4.13 for the interpolation, with our own scripts for the force constants and sums", "known_error": "In our tests of r²SCAN on magnetic insulators, mostly with a U, the highest optical frequency at Γ, without any longitudinal shift, was typically 1% from the measured one and at worst 35% (17 crystals), and the entropy, which lacks the spins' part, up to 22% too low (4)."}, "notes": ["The force constants are from frozen waves at 4 distinct wavevectors, on a superlattice that is at least 17 Å across.", "The LO–TO splitting is from Born charges and ε∞ found by perturbation theory with PBEsol+U, on the crystal as relaxed in PBEsol+U, with a U of 3.9 eV on Mn, so the longitudinal modes and the highest frequency are less sure than the rest.", "The optical frequencies at Γ are without the shift of the longitudinal modes.", "The sums over the modes are given whether or not the crystal survives to each temperature, and leave out anharmonicity, thermal expansion and the spins' part.", "An instability between the calculated wavevectors could be missed, as could a weak one to a uniform strain.", "The Debye temperature is that of a Debye spectrum with the same mean frequency, and can lie far from the usual one, which rests on the sound waves.", "The dispersion's lines are in the reciprocal axes of the conventional cell, and run from Γ up to the wave that doubles the primitive cell. A point with * is interpolated, which is least sure for the lowest branches, and can make a real mode imaginary. At ζ = 0 the longitudinal modes have their shift for that direction. Only the lowest and the highest modes are listed, and … stands for the rest.", "Wavevectors q are in the reciprocal axes of the conventional cell.", "The values leave out spin–orbit coupling.", "The remaining notes are on the crystal's structure and ground state.", "In our tests on oxides of divalent Mn or Ni, the gap in r²SCAN with a U was mostly too narrow, by up to 1.8 eV.", "r²SCAN+U can choose the wrong magnetic order, or give one to a crystal that really has none."], "caution": "The crystal's structure or ground state is in some doubt; see the notes after the results.", "values": {"has_imaginary_modes": false, "highest_frequency_cm-1": 1281, "optical_frequencies_at_gamma_cm-1": [74, 74, 86, 86, 87, 98, 98, 98, 104, 104, 114, 129, 129, 131, 131, 134, 134, 161, 171, 171, 177, 192, 192, 192, 204, 213, 213, 219, 220, 220, 241, 247, 247, 247, 254, 254, 268, 268, 280, 283, 283, 283, 311, 318, 318, 326, 326, 367, 379, 379, 413, 413, 421, 421, 426, 429, 439, 439, 440, 440, 545, 545, 549, 549, 554, 565, 573, 573, 576, 579, 583, 583, 634, 639, 639, 649, 649, 664, 948, 948, 951, 951, 1004, 1016, 1023, 1023, 1025, 1025, 1071, 1073, 1073, 1074, 1074, 1086, 1096, 1100, 1100, 1100, 1100, 1160, 1223, 1260], "highest_longitudinal_frequency_at_gamma_cm-1": 1277, "frequencies_at_zone_boundary_cm-1": {"q = (1/2, 0, 1/2)": [44, 52, 70, 74, 75, 81, 84, 85, 91, 91, 100, 102, 114, 117, 125, 131, 133, 139, 146, 150, 164, 165, 171, 180, 184, 190, 193, 194, 199, 204, 209, 220, 223, 231, 234, 248, 255, 257, 266, 273, 274, 280, 288, 293, 297, 315, 316, 336, 338, 341, 345, 387, 390, 406, 410, 425, 426, 429, 430, 433, 437, 444, 444, 546, 546, 553, 554, 556, 560, 573, 576, 577, 580, 583, 583, 636, 637, 645, 646, 654, 660, 947, 949, 959, 968, 1004, 1012, 1022, 1025, 1030, 1034, 1070, 1074, 1075, 1078, 1079, 1086, 1097, 1099, 1100, 1102, 1161, 1198, 1249, 1251], "q = (0, 1/2, 1)": [54, 56, 62, 71, 77, 80, 82, 86, 86, 91, 95, 95, 98, 109, 110, 129, 134, 137, 151, 155, 165, 166, 177, 184, 189, 192, 196, 201, 202, 210, 211, 224, 227, 228, 236, 248, 253, 258, 265, 270, 272, 283, 284, 289, 293, 317, 318, 326, 328, 341, 349, 388, 395, 397, 407, 423, 425, 430, 431, 432, 437, 443, 443, 543, 551, 554, 555, 556, 559, 571, 576, 579, 580, 582, 583, 635, 645, 647, 647, 652, 661, 948, 952, 955, 964, 998, 1012, 1023, 1024, 1031, 1036, 1071, 1072, 1076, 1078, 1080, 1083, 1095, 1097, 1101, 1102, 1156, 1195, 1236, 1268], "q = (0, 0, 3/2)": [64, 64, 66, 66, 79, 84, 86, 86, 91, 95, 95, 102, 102, 126, 127, 127, 128, 129, 139, 139, 167, 175, 175, 184, 194, 197, 197, 203, 203, 214, 214, 214, 220, 229, 246, 246, 250, 260, 260, 266, 266, 279, 279, 282, 288, 318, 318, 320, 320, 373, 379, 397, 397, 398, 398, 425, 427, 427, 429, 431, 431, 431, 447, 548, 548, 553, 553, 558, 561, 575, 578, 578, 580, 582, 582, 639, 639, 645, 645, 661, 665, 948, 948, 949, 949, 997, 1023, 1023, 1024, 1024, 1039, 1069, 1069, 1074, 1077, 1077, 1090, 1099, 1099, 1101, 1101, 1167, 1180, 1226, 1281]}, "dispersion_cm-1": {"(ζ, 0, 0)": {"ζ = 0": [0, 0, 0, 74, 74, 86, 87, 87, 98, 98, 99, 104, 104, 114, 129, 129, 131, 133, 134, 134, "…", 1100, 1100, 1160, 1209, 1223, 1260], "ζ = 3/4*": [55, 59, 68, 70, 75, 81, 82, 82, 94, 96, 98, 98, 108, 114, 120, "…", 1103, 1155, 1197, 1227, 1274], "ζ = 3/2": [54, 56, 62, 71, 77, 80, 82, 86, 87, 91, 95, 95, 98, 109, 110, 129, "…", 1102, 1156, 1195, 1236, 1268]}, "(ζ, ζ, 0)": {"ζ = 0": [0, 0, 0, 74, 74, 86, 87, 87, 98, 98, 99, 104, 104, 114, 129, 129, 131, 133, 134, 134, "…", 1100, 1100, 1160, 1209, 1223, 1260], "ζ = 1/3*": [49, 52, 57, 58, 74, 80, 84, 85, 90, 95, 98, 100, 103, 112, 126, "…", 1103, 1162, 1195, 1242, 1260], "ζ = 1/2": [54, 56, 62, 71, 77, 80, 82, 86, 87, 91, 95, 95, 98, 109, 110, 129, "…", 1102, 1156, 1195, 1236, 1268]}, "(0, 0, ζ)": {"ζ = 0": [0, 0, 0, 74, 74, 86, 86, 87, 98, 98, 98, 104, 104, 116, 129, 129, 131, 131, 133, 134, 165, 171, 171, 177, "…", 1100, 1100, 1109, 1211, 1223, 1277], "ζ = 3/4*": [37, 37, 54, 77, 77, 82, 82, 89, 96, 96, 97, 108, 110, 110, 122, 122, 132, 138, 138, 138, 165, 173, 173, "…", 1101, 1101, 1132, 1208, 1221, 1280], "ζ = 3/2": [64, 64, 66, 66, 79, 84, 86, 86, 91, 95, 95, 102, 102, 126, 127, 127, 128, 129, 139, 139, 167, 175, 175, "…", 1101, 1101, 1167, 1180, 1226, 1281]}}, "density_of_states": {"bin_width_cm-1": 100, "percent_of_modes": [11, 16, 16, 8, 9, 11, 6, 0, 0, 4, 14, 3, 2]}, "mean_frequency_cm-1": 486, "mean_frequency_by_element_cm-1": {"Mn": 139, "Hf": 165, "P": 662, "O": 510}, "debye_temperature_of_the_mean_frequency_K": 933, "widest_gap_cm-1": 282, "branch_groups": [{"branches": 45, "range_cm-1": [0, 299], "kinetic_energy_percent": {"O": 60, "Hf": 24}}, {"branches": 10, "range_cm-1": [311, 413], "kinetic_energy_percent": {"O": 86}}, {"branches": 8, "range_cm-1": [421, 447], "kinetic_energy_percent": {"O": 97}}, {"branches": 6, "range_cm-1": [543, 565], "kinetic_energy_percent": {"O": 61, "P": 37}}, {"branches": 6, "range_cm-1": [571, 585], "kinetic_energy_percent": {"O": 61, "P": 37}}, {"branches": 6, "range_cm-1": [634, 665], "kinetic_energy_percent": {"O": 67, "P": 31}}, {"branches": 4, "range_cm-1": [947, 981], "kinetic_energy_percent": {"O": 65, "P": 35}}, {"branches": 6, "range_cm-1": [996, 1041], "kinetic_energy_percent": {"O": 70, "P": 30}}, {"branches": 11, "range_cm-1": [1069, 1167], "kinetic_energy_percent": {"O": 77, "P": 23}}, {"branches": 1, "range_cm-1": [1180, 1212], "kinetic_energy_percent": {"O": 68, "P": 32}}, {"branches": 2, "range_cm-1": [1220, 1281], "kinetic_energy_percent": {"O": 66, "P": 34}}], "zero_point_energy_meV_per_atom": 90.4, "vibrational_free_energy_meV_per_atom": {"50 K": 90, "100 K": 89, "200 K": 80, "298 K": 65, "600 K": -13, "1000 K": -168}, "vibrational_entropy_J_per_K_mol_atoms": {"50 K": 1.5, "100 K": 5.0, "200 K": 11.9, "298 K": 17.7, "600 K": 31.1, "1000 K": 42.7}, "isochoric_heat_capacity_J_per_K_mol_atoms": {"50 K": 3.1, "100 K": 7.2, "200 K": 12.9, "298 K": 16.4, "600 K": 21.5, "1000 K": 23.5}, "isochoric_specific_heat_at_298_K_J_per_g_K": 0.428, "mean_on_site_force_constant_N_per_m": {"Mn": 84, "Hf": 433, "P": 1030, "O": 361}, "rms_displacement_along_one_axis_at_298_K_Å": {"Mn": 0.113, "Hf": 0.067, "P": 0.072, "O": 0.107}, "rms_displacement_along_one_axis_at_0_K_Å": {"Mn": 0.053, "Hf": 0.029, "P": 0.039, "O": 0.061}, "rms_displacement_by_axis_at_298_K_Å": {"Mn": {"c": 0.075, "perpendicular to c": 0.128}, "Hf": {"c": 0.066, "perpendicular to c": 0.067}, "P": {"c": 0.08, "perpendicular to c": 0.068}, "O": {"c": 0.109, "perpendicular to c": 0.107}}}, "structure": {"cell": {"a": 8.858, "c": 21.72}, "sites": [["Mn", "3a", 0, 0, 0], ["Hf", "6c", 0, 0, 0.1468], ["Hf", "6c", 0, 0, 0.3658], ["P", "18f", 0.0118, 0.295, 0.7462], ["O", "18f", 0.0157, 0.199, 0.8046], ["O", "18f", 0.0209, 0.2041, 0.4159], ["O", "18f", 0.0173, 0.1984, 0.6894], ["O", "18f", 0.0285, 0.8424, 0.9222]], "relaxed_in": "r²SCAN+U (U = 1.7 eV on Mn)", "starting_structure": "a guess, made by putting other elements into another crystal's structure, and relaxing or resizing it with learned potentials"}, "ground_state": {"method": "r²SCAN+U", "program": "dft", "energy_above_hull_meV_per_atom": 0, "magnetic_order": "ferromagnetic", "kind_of_order_is_decided_in_this_method": false}, "notes_on_the_results": {"notes": ["The zone's boundary is listed only where a wave doubles the cell. The softest mode there has 42% of its kinetic energy on Hf, 41% on O and 13% on P. O moves furthest.", "The forces are those of its calculated ferromagnetic order at 0 K.", "The remaining notes are on the crystal's structure and ground state.", "The magnetic order is undecided, since the lowest states are too close to rank with confidence. The spins lie 8.9 Å or more apart and hardly couple, so they would be paramagnetic at all but the lowest temperatures.", "The gap depends on the order: in r²SCAN+U and on the same k-points, another state, with opposed spins and no net moment, has a gap that is 0.05 eV wider."]}, "run_times": {"this_property": ["r²SCAN+U single point, 164 runs (spin-polarised): from 15 s (35 atoms, 32 k-points) to 2.2 min (70 atoms, 16 k-points) on 16 vCPUs, summing to 2.4 h.", "PBEsol+U single point (35 atoms, 3×3×3 k-mesh, spin-polarised): 24 s on 4 vCPUs (Intel Xeon).", "PBEsol+U single point (35 atoms, 98 k-points, spin-polarised): 13 s on 16 vCPUs (AMD EPYC).", "PBEsol+U relaxation (35 atoms, 3×3×3 k-mesh, spin-polarised, 6 steps): 15 s on 16 vCPUs (AMD EPYC).", "PBEsol+U single point with band energies, 3 runs (35 atoms, 98 k-points, spin-polarised): from 20 s (bands at 7 k-points) to 33 s (bands at 44 k-points) on 16 vCPUs, summing to 78 s.", "PBEsol+U DFPT permittivity and Born charges with their ground state (35 atoms, 3×3×3 k-mesh, further k-points of its own for the field's response, spin-polarised): 43 s on 16 vCPUs (AMD EPYC).", "phonopy, phonon spectrum and thermal properties from given force constants (35 atoms): 69 s on 4 vCPUs (Intel Xeon).", "phonopy, phonon density of states from given force constants (35 atoms): 26 s on 4 vCPUs (Intel Xeon).", "phonopy, phonon dispersion from given force constants (35 atoms): 3 s on 4 vCPUs (Intel Xeon).", "Together these used 39 vCPU-hours."]}}